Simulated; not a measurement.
{"formula": "Zr2AuSb3", "space_group": "P-4m2", "property": "orbital make-up of the electronic states", "method": {"name": "r²SCAN, with Löwdin's projections of the states", "program": "our DFT code", "known_error": "In our tests on 61 crystals, our DFT code and VASP agreed within 0.05 eV on a centre and 1 point on a share nine times in ten, but another choice of orbitals often changes a share by 10 to 60% of itself, and typically moves a centre by 0.1 eV, or by 0.3 for an early metal's d and 0.7 for a metal's p."}, "notes": ["Our DFT code projects the states on free atoms' orbitals, made orthogonal by Löwdin's method, and our own script averages over energy, so counts and shares are approximate.", "A shell's centre is the mean energy of the middle 80% of its filled states, over all its element's atoms, and its marks are the means around their 10% and 90% points. Its count includes its share of the bonds, so a formally empty shell has one too.", "Energies are from the Fermi level, and states are counted down to −12 eV, or −17 for Zr 4d, Sb 5s and Sb 5p. A shell may have gaps between its marks, so its centre is a mean and needn't be a level. Weight in a distant band can pull a mark far out, and the centre too.", "Densities of states are of both spins, and are converged to about 5%, except beside narrow peaks and in dips. Those at the Fermi level are averaged over about 0.1 eV, so beside a steep edge they take in its tail.", "The rest of the states lies in shells that aren't named, such as most elements' outer s, or in no orbital, as between the atoms. Most metals' empty p shells aren't projected on, so their neighbours' counts and shares take in part of that weight.", "These states are calculated without spin–orbit coupling, which would split Au 5d and Sb 5p."], "structure": {"cell": {"a": 4.005, "c": 8.648}, "sites": [["Zr", "2g", 0, 0.5, 0.2679], ["Au", "1a", 0, 0, 0], ["Sb", "1b", 0.5, 0.5, 0], ["Sb", "2g", 0, 0.5, 0.6236]], "relaxed_in": "r²SCAN", "starting_structure": "a calculated one, made by putting other elements into a structure from the Materials Project or the Crystallography Open Database and relaxing it with the learned potential PET-OMat"}, "values": {"filled_shells": {"Zr 4d": {"electrons_per_atom": 3.1, "centre_eV": -2.21, "lower_mark_eV": -6.8, "upper_mark_eV": -0.4}, "Au 5d": {"electrons_per_atom": 9.6, "centre_eV": -5.07, "lower_mark_eV": -6.0, "upper_mark_eV": -3.4}, "Sb 5s": {"electrons_per_atom": 1.6, "centre_eV": -9.44, "lower_mark_eV": -10.8, "upper_mark_eV": -5.6}, "Sb 5p": {"electrons_per_atom": 3.6, "centre_eV": -2.78, "lower_mark_eV": -5.9, "upper_mark_eV": -0.9}}, "states_at_the_fermi_level_per_eV_per_atom": 0.49, "mean_states_per_eV_per_atom_in_ranges_from_the_fermi_level": {"−1.5 to 0 eV": 0.65, "−0.3 to 0 eV": 0.42, "0 to 0.3 eV": 0.51, "0 to 1.5 eV": 0.48}, "shares_at_the_fermi_level_percent": {"Zr 4d": 59, "Sb 5p": 23, "Au 5d": 4, "Sb 5s": 1, "the rest": 13}, "states_at_the_fermi_level_per_eV_per_atom_of_its_element": {"Zr 4d": 0.87, "Au 5d": 0.12, "Sb 5s": 0.007, "Sb 5p": 0.23}}, "ground_state": {"method": "r²SCAN", "program": "our DFT code", "energy_above_hull_meV_per_atom": 21, "magnetic_order": "none"}, "notes_on_the_results": {"notes": ["Within 1.5 eV of the Fermi level the density of states, per eV and atom and averaged over about 0.1 eV, is highest (1.05) at the lower end of that range. Within 1.5 eV of the Fermi level it is lowest (0.24) at +0.95 eV."]}, "run_times": {"this_property": ["Our DFT code, r²SCAN single point with density of states (6 atoms, 324 k-points, 2,048-point k-mesh for the density of states): 58 s on 4 vCPUs (AMD EPYC)."]}}